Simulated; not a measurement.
{"formula": "Rb3MgCd2F9", "space_group": "P-3m1", "property": "spin–orbit splittings at the band edges", "method": {"name": "r²SCAN with spin–orbit coupling", "program": "dft", "known_error": "In our tests on 11 semiconductors with no atom heavier than tellurium, r²SCAN's split-off energies were typically 5% under the measured ones (in Carrier and Wei, arXiv:cond-mat/0403409), while its gaps are usually too narrow, and its spin splittings have had only one test against measurement (Sakano et al., arXiv:1205.3005)."}, "notes": ["The bands, and so the gap, were made self-consistent with spin–orbit coupling, with no atom moved.", "The crystal has an inversion, which with time reversal keeps every level twofold, so no band's spins are split.", "The remaining notes are on the crystal's structure and ground state.", "The gap of a halide in r²SCAN is typically 25 to 35% too narrow, by our tests."], "structure": {"cell": {"a": 6.053, "c": 7.436}, "sites": [["Rb", "1a", 0, 0, 0], ["Rb", "2d", "1/3", "2/3", 0.3301], ["Mg", "1b", 0, 0, 0.5], ["Cd", "2d", "1/3", "2/3", 0.8179], ["F", "3e", 0.5, 0, 0], ["F", "6i", 0.1564, 0.8436, 0.6537]], "relaxed_in": "r²SCAN", "starting_structure": "a calculated one from the Alexandria database"}, "values": {"r²SCAN_gap_without_the_coupling_eV": 5.08, "r²SCAN_gap_with_the_coupling_eV": 5.07, "valence_top_at": "A", "conduction_bottom_at": "Γ", "valence_spin_splitting_meV": 0, "valence_spin_splitting_coefficient_α_eV_Å": 0, "conduction_spin_splitting_meV": 0, "conduction_spin_splitting_coefficient_α_eV_Å": 0}, "ground_state": {"method": "r²SCAN", "program": "dft", "energy_above_hull_meV_per_atom": 1, "magnetic_order": "none"}, "notes_on_the_results": {"notes": ["Without the coupling, neither edge is a threefold level that lies clear of the other bands, so no split-off energy is given."]}, "run_times": {"this_property": ["r²SCAN+SOC single point with band energies (15 atoms, 36 k-points, with a search for the band edges over many further k-points): 6 s on 16 vCPUs (AMD EPYC)."]}}